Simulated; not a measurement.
{"formula": "HfTe5", "space_group": "Cm", "property": "relaxed structure and formation energy", "method": {"name": "r²SCAN+rVV10", "program": "dft", "known_error": "On layered crystals in our tests, it missed measured formation enthalpies by 0.08 eV per atom and volumes by 1.9% on average. Its competing phases and elements may have used any of our builds. Put on one zero, their energies agreed within 0.13 meV per atom in nine of ten, but about one magnetic run in fifty ended in another state."}, "notes": ["A learned potential took the relaxation's first steps, and DFT finished it. No distortion of lower symmetry was looked for, except any that an order of spins or orbitals brings, so the crystal may be unstable against one.", "The values with spin–orbit coupling rest on a further run, with no atom moved. All the others leave it out.", "The hull is built from a list of measured and predicted phases of these elements, in the same method. Most of those were relaxed by a learned potential and then loosely by DFT, which in a few left the potential's cell as it was.", "In our tests the cohesive energies of 22 transition metals missed by 0.4 eV per atom on average, and a compound carries its elements' errors in proportion.", "A label such as Te1 counts that element's sites, in the structure's order.", "The formation energy is relative to hcp Hf and trigonal Te.", "With spin–orbit coupling a gap in r²SCAN+rVV10 is usually too narrow, so it needn't be nearer the real one than the gap without."], "caution": "Some of these results are doubtful; see the notes after them.", "values": {"formation_energy_eV_per_atom": -0.463, "energy_above_hull_meV_per_atom": 40, "cohesive_energy_eV_per_atom": 3.66, "band_gap_eV": 0.36, "gap_is_direct": false, "least_direct_gap_eV": 0.68, "density_g_per_cm3": 6.97, "volume_Å3_per_atom": 32.44, "magnetic_order": "none", "formation_energy_with_spin_orbit_eV_per_atom": -0.457, "band_gap_with_spin_orbit_eV": 0.13, "least_direct_gap_with_spin_orbit_eV": 0.37, "dimensions_of_bonding": 2, "is_polar": true, "nearest_neighbours_Å": {"Te–Te": 2.9, "Hf–Te": 2.92}, "neighbours": {"Hf": "8 Te at 2.92 to 3.01 Å", "Te1": "4 Te (2 at 2.94 and 2 at 3.15 Å) and 1 Hf at 2.94 Å", "Te2": "2 Hf at 2.98 Å and 2 Te at 3.15 Å", "Te3": "1 Te at 2.90 Å and 2 Hf at 2.96 Å", "Te4": "2 Te at 2.90 and 3.06 Å and 2 Hf at 2.92 Å", "Te5": "3 Te (2 at 2.94 and 1 at 3.06 Å) and 1 Hf at 3.01 Å"}, "shortest_distances_of_other_pairs_Å": {"Hf–Hf": 3.98}, "lowest_mixture_of_other_formulas": [{"formula": "HfTe2", "space_group": "P-3m1", "share_of_atoms": 0.5, "formation_energy_eV_per_atom": -0.981, "structure_is_from": "the Materials Project"}, {"formula": "Te", "share_of_atoms": 0.5}], "energy_above_that_mixture_meV_per_atom": 27}, "measured": ["Measured on HfTe5 (Cmcm): band gap 0.02 eV (single crystal, Arrhenius fit of resistance).", "Measured on HfTe5 (Cmcm): band gap 0.01 eV (single crystal, 4.2 K, magneto-infrared Landau level spectroscopy).", "Measured on HfTe5 (Cmcm): band gap 0.03 eV (single crystal, 185 K, ARPES).", "Measured on HfTe5 (Cmcm): density 6.806 g/cm³ (298 K, pycnometry).", "Measured on HfTe5 (Cmcm): density 6.858 g/cm³ (X-ray lattice constants).", "Measured on HfTe5 (Cmcm): volume 32.95 Å³/atom (diffraction)."], "structure": {"cell": {"a": 13.874, "b": 3.976, "c": 8.917, "beta": 127.69}, "sites": [["Hf", "2a", 0, 0, 0], ["Te", "2a", 0.0571, 0, 0.7318], ["Te", "2a", 0.3647, 0, 0.6854], ["Te", "2a", 0.5145, 0, 0.259], ["Te", "2a", 0.695, 0, 0.1925], ["Te", "2a", 0.7539, 0, 0.9136]], "relaxed_in": "r²SCAN+rVV10", "before_relaxation": {"source": "a calculated one from the Alexandria database", "space_group": "Cm", "cell": {"a": 14.152, "b": 3.993, "c": 9.42, "beta": 126.51}, "sites": [["Hf", "2a", 0, 0, 0], ["Te", "2a", 0.0682, 0, 0.7581], ["Te", "2a", 0.3747, 0, 0.7059], ["Te", "2a", 0.5067, 0, 0.2393], ["Te", "2a", 0.6895, 0, 0.1881], ["Te", "2a", 0.7607, 0, 0.9318]]}}, "notes_on_the_results": {"notes": ["With a gap as narrow as this crystal's, r²SCAN+rVV10 can put the wrong valley lowest, as it does in Ge.", "Through its 8 Te, Hf shares faces with 2 Hf.", "The strongest bonds, judged by their lengths, form layers, and the shortest contact between those is Te–Te at 4.02 Å.", "The crystal lies 40 meV per atom above another structure of this formula, a measured one (COD 1527386) in space group Cmcm. That structure has a formation energy of −0.503 eV per atom and 33.5 Å³ per atom, and is listed with 12 atoms in its primitive cell. On its own mesh of k-points, that structure's gap is 0.1 eV in r²SCAN+rVV10 (a full calculation, which looks between those k-points, may find it up to 1 eV narrower, or closed).", "No moments survive from a start with parallel spins.", "The band gap is indirect, from the zone-boundary point k = (1, 0, −0.5) to the zone-boundary point k = (1, 0, 0). The least direct gap lies at the zone-boundary point k = (1, 0, −0.5). Here k is in the reciprocal axes of the conventional cell.", "In r²SCAN+rVV10, a gap as narrow as this crystal's is often half the real one, or less."]}, "run_times": {"relaxation_and_ground_state": ["The learned potential PET-MAD, first guess at the structure, which DFT may not use (6 atoms): 13 s on 4 vCPUs (Intel Xeon).", "r²SCAN+rVV10 single point, 5 runs (6 atoms): from 9 s (60 k-points, light settings) to 18 s (288 k-points) on 4 vCPUs (AMD EPYC), summing to 66 s.", "r²SCAN+rVV10 relaxation, 2 runs (6 atoms): 12 s (96 k-points, 9 steps) and 27 s (225 k-points, 10 steps) on 16 vCPUs (AMD EPYC).", "r²SCAN+rVV10 single point with band energies (6 atoms, 135 k-points, bands at 184 k-points): 13 s on 16 vCPUs (AMD EPYC).", "r²SCAN+rVV10 single point with band energies, 3 runs (6 atoms, 135 k-points): from 14 s (bands at 6 k-points) to 21 s (bands at 41 k-points) on 4 vCPUs (AMD EPYC), summing to 52 s.", "r²SCAN+rVV10+SOC single point with band energies, 2 runs (6 atoms, 60 k-points): 10 s (bands at 12 k-points) and 11 s (with a search for the band edges over many further k-points) on 16 vCPUs (AMD EPYC).", "Together these used 28 vCPU-minutes."]}}